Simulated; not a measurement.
{"subject": "Segregation of Zn in place of Ni to the (011) twin boundary of NiSi (MnP type)", "series": ["Guests in place of Ni at the (011) twin boundary of NiSi (MnP type), in which the guest changes", "Zn in place of Ni at the grain boundaries of NiSi (MnP type), in which the boundary changes"], "method": "Plane-wave PAW r²SCAN, at a cutoff of 480 eV, with no spin–orbit coupling, zero-point energy or entropy. The periodic cell has 160 sites and one guest for every 0.66 nm² of the boundary, 8.3 Å from its images. Its size is fixed, and its second boundary, whose atoms are held, is 14.4 Å away. The learned potential PET-MAD proposed forms at the boundary from 36 starts. r²SCAN relaxed 4 of those forms, mostly the likeliest to be lowest. The perfect crystal, in a cell of 96 sites, was searched likewise. Throughout, the perfect crystal included, the guest replaces one Ni atom. It may prefer another sort of site, which isn't compared here. A guest beside a vacancy wasn't tried, and a large one may lie lower there. Relaxations ran to 0.015 eV/Å, looser than the program's default, on 6 k-points with a Gaussian smearing of 0.25 eV. Each energy is a single point on 31 k-points, at a smearing of 0.15 eV, with a search for lower electronic states, extrapolated to no smearing. In those the program solves a few k-points and interpolates to the rest, which isn't its default, and the search's trials take a coarser mesh. The other cells' meshes are about as dense. The other methods are such single points on r²SCAN's lowest structures, scaled to their own volume of NiSi: PBEsol (360 eV, lengths × 0.9978) and RPBE (360 eV, lengths × 1.0162). Neighbours are an element's atoms up to 1.25 times as far as its nearest. A segregation energy is a form's energy less that of the guest's lowest form in the perfect crystal, so a negative one means that the boundary binds it. Whether the guest would dissolve or precipitate isn't tested.", "known_errors": "In our tests on 6 cases in conducting compounds, twice the area moved the lowest segregation energy by 0.03 eV on average (3% of the mean size, and at most 0.05 eV), and the change in the work of separation by 0.02 eV on average (2% of the mean size, and at most 0.03 eV). Harder searches on other potentials found a form over 0.05 eV lower, in the bulk or at the boundary, in 1 of 20 random cases, and on the faces in 1 of 20. The wider cells were of NiAl, RuAl and TiN, the searches were in those, ZrN and TaN, and neither had a silicide or an antisite.", "lab_check": "Too few measurements could be compared to pass or fail our segregation energies in conducting compounds. Against the only one, a loosely measured free energy in NiAl, r²SCAN bound the guest too strongly, by 438% of the measured size.", "clean_boundary": {"method": "r²SCAN", "crystal": "MnP type", "disorientation_deg": 62.13, "energy_J_m2": 0.279, "excess_volume_A": 0.04, "work_of_separation_J_m2": 3.16, "roomiest_hole_radius_A": 1.95, "roomiest_hole_radius_in_the_bulk_A": 1.93, "repeat_in_coincidence_cells": 1, "found_by": "A search of 854 trials on interatomic potentials, ranked by the learned PET-MAD, varied the grains' slide, the boundary's number of atoms and its repeat, at the crystal's composition. r²SCAN relaxed the lowest candidates, and this is the lowest of those that ended soundly, or the simplest that ties with it."}, "in_the_perfect_crystal": [{"form": "in place of Ni", "r²SCAN": {"site_without_the_guest": {"neighbours": "6 Si at a mean 2.34 Å and 4 Ni at a mean 2.67 Å", "Voronoi_volume_A3": 11.5}, "guest_to_neighbours_A": {"Si": [2.38, 2.46, 2.47, 2.49, 2.49, 2.53], "Ni": [2.59, 2.63, 2.63, 2.65]}, "guest_Voronoi_volume_A3": 12.7, "largest_move_of_the_host_A": 0.14, "guest_Bader_charge_e": 0.12}}], "at_the_boundary": [{"form": "in place of Ni, on the plane (the roomiest site)", "such_places_per_nm2": 6.02, "r²SCAN": {"site_without_the_guest": {"neighbours": "6 Si at a mean 2.39 Å and 5 Ni at a mean 2.74 Å", "Voronoi_volume_A3": 12.0}, "guest_to_neighbours_A": {"Si": [2.45, 2.45, 2.46, 2.46, 2.69, 2.69], "Ni": [2.54, 2.6, 2.6, 2.91, 2.91]}, "guest_Voronoi_volume_A3": 13.3, "largest_move_of_the_host_A": 0.17, "guest_Bader_charge_e": 0.22, "segregation_energy_eV": -0.59}}, {"form": "in place of Ni, 2.7 Å from the plane", "such_places_per_nm2": 12.05, "r²SCAN": {"site_without_the_guest": {"neighbours": "6 Si at a mean 2.33 Å and 5 Ni at a mean 2.80 Å", "Voronoi_volume_A3": 11.6}, "guest_to_neighbours_A": {"Si": [2.34, 2.47, 2.48, 2.49, 2.51, 2.51], "Ni": [2.55, 2.68, 2.69, 2.9, 3.06]}, "guest_Voronoi_volume_A3": 13.0, "largest_move_of_the_host_A": 0.15, "guest_Bader_charge_e": 0.15, "segregation_energy_eV": -0.05}}, {"form": "in place of Ni, 3.1 Å from the plane", "such_places_per_nm2": 12.05, "r²SCAN": {"site_without_the_guest": {"neighbours": "6 Si at a mean 2.33 Å and 4 Ni at a mean 2.68 Å", "Voronoi_volume_A3": 11.5}, "guest_to_neighbours_A": {"Si": [2.37, 2.43, 2.44, 2.5, 2.5, 2.57], "Ni": [2.6, 2.6, 2.68, 2.69]}, "guest_Voronoi_volume_A3": 12.8, "largest_move_of_the_host_A": 0.17, "guest_Bader_charge_e": 0.12, "segregation_energy_eV": -0.01}}, {"form": "in place of Ni, on the plane (the tightest site)", "such_places_per_nm2": 6.02, "r²SCAN": {"site_without_the_guest": {"neighbours": "6 Si at a mean 2.30 Å and 5 Ni at a mean 2.80 Å", "Voronoi_volume_A3": 11.2}, "guest_to_neighbours_A": {"Si": [2.35, 2.35, 2.41, 2.41, 2.51, 2.51], "Ni": [2.55, 2.63, 2.63, 3.08, 3.08]}, "guest_Voronoi_volume_A3": 12.5, "largest_move_of_the_host_A": 0.14, "guest_Bader_charge_e": 0.03, "segregation_energy_eV": 0.01}}], "lowest_form": {"segregation_energy_eV": {"r²SCAN": -0.59, "PBEsol": -0.55, "RPBE": -0.53}, "agreement": "The methods agree on the sign. In r²SCAN, PBEsol and RPBE the boundary binds the guest. They span 0.06 eV, or 10% of the largest."}, "cohesion": {"method": "The cell is parted at the weakest cut that was found for the clean boundary (others may be as weak) by 13 Å of vacuum, with a dipole correction, and relaxed. The change in the work of separation is the guest's energy on the faces less that in its lowest form at the boundary (Rice and Wang's measure), so a positive one strengthens it and a negative one embrittles it. This is ideal brittle parting, with no plasticity, and it matters only as far as the guest gathers there. r²SCAN relaxed 3 of the potential's forms on the faces.", "lab_check": "Too few measurements could be compared to pass or fail our changes to cohesion in conducting compounds. r²SCAN had the right sign for 0 of 2 guests that mechanical tests find to strengthen NiAl's boundaries, or for 2 of 2 with the guest left where the cut finds it. No other compound was checked.", "with_the_guest_in_its_lowest_form_on_or_just_under_either_face": {"form": "in place of Ni, 0.3 Å beyond the outermost plane of a face that ends in Si", "r²SCAN": {"site_without_the_guest": {"neighbours": "5 Si at a mean 2.28 Å and 4 Ni at a mean 2.76 Å"}, "guest_off_that_site_A": 1.33, "guest_to_neighbours_A": {"Ni": [2.47, 2.8], "Si": [2.53, 2.54, 2.56, 2.79, 2.94]}, "largest_move_of_the_host_A": 0.39, "guest_Bader_charge_e": 0.32, "change_in_work_function_eV": -0.13, "segregation_energy_eV": -1.26}, "change_in_work_of_separation_eV_per_guest": {"r²SCAN": -0.67, "PBEsol": -0.75, "RPBE": -0.69}, "at_this_coverage": {"r²SCAN": {"J_m2": -0.16, "percent_of_the_clean_work": -5.1}}, "agreement": "The methods agree on the sign. In r²SCAN, PBEsol and RPBE it lowers the work of separation of the boundary. They span 0.08 eV, or 11% of the largest."}, "with_the_guest_left_where_that_cut_finds_it": {"form": "in place of Ni, 0.4 Å beneath the outermost plane of a face that ends in Si, though open to the vacuum", "r²SCAN": {"site_without_the_guest": {"neighbours": "5 Si at a mean 2.30 Å and 4 Ni at a mean 2.67 Å"}, "guest_off_that_site_A": 0.62, "guest_to_neighbours_A": {"Si": [2.45, 2.45, 2.49, 2.54, 2.89], "Ni": [2.54, 2.6, 2.6]}, "largest_move_of_the_host_A": 0.34, "guest_Bader_charge_e": 0.21, "change_in_work_function_eV": 0.07, "segregation_energy_eV": -1.08}, "change_in_work_of_separation_eV_per_guest": {"r²SCAN": -0.49, "PBEsol": -0.51, "RPBE": -0.46}, "at_this_coverage": {"r²SCAN": {"J_m2": -0.12, "percent_of_the_clean_work": -3.7}}, "agreement": "The methods agree on the sign. In r²SCAN, PBEsol and RPBE it lowers the work of this parting, which isn't the easiest. They span 0.05 eV, or 10% of the largest."}}, "structure": {"about": "The lowest form at the boundary, relaxed in r²SCAN, in Å, from the guest outwards. The boundary is normal to z.", "cell": [[5.111, 6.496, 0.0], [-5.111, 6.496, 0.0], [0.0, 0.0, 28.746]], "atoms": "Zn 0.00 0.00 0.00; Si -1.75 1.36 1.03; Si 1.75 1.36 -1.04; Si -0.92 -2.06 0.98; Si 0.92 -2.06 -0.98; Ni 0.00 2.54 0.00; Ni -2.52 -0.63 0.00; Ni 2.52 -0.63 0.00; Si 1.68 -0.26 2.08; Si -1.68 -0.26 -2.09; Ni -0.04 1.07 2.71; Ni 0.04 1.07 -2.71; Ni 0.05 -1.61 3.04; Ni -0.05 -1.62 -3.05; Si 0.99 2.99 1.97; Si -0.99 2.99 -1.97; Si 3.42 1.28 0.96; Si -3.42 1.28 -0.96; Ni 0.00 -3.97 0.00; Si -3.52 -0.26 1.97; Si 3.52 -0.26 -1.97; Ni 2.53 3.22 0.01; Ni -2.53 3.22 -0.02; Si 1.01 -3.51 1.96; Si -1.01 -3.51 -1.96; Si -1.61 -0.31 3.86; Si 1.61 -0.32 -3.86; Ni -2.50 -2.19 2.74; Ni 2.50 -2.19 -2.74; Ni 2.54 1.64 3.10; Ni -2.54 1.64 -3.10; Ni -2.59 1.62 3.13; Ni 2.59 1.62 -3.13; Ni 2.64 -2.21 2.76; Ni -2.64 -2.21 -2.76; Si 0.89 4.55 -0.96; Si -0.89 4.55 0.95; Si -0.90 2.93 3.88; Si 0.90 2.93 -3.88; Si 0.92 1.30 4.82; Si -0.92 1.30 -4.82; Si 3.52 -0.30 3.88; Si -3.51 -0.30 -3.88; Si -0.90 -3.54 3.86; Si 0.90 -3.54 -3.87; Si 1.64 -1.95 4.82; Si -1.64 -1.95 -4.82; Ni -0.03 -0.65 5.60; Ni 0.03 -0.65 -5.60; Ni 0.05 4.86 3.07; Ni -0.05 4.86 -3.07; Ni -0.05 -5.42 2.70; Ni 0.05 -5.42 -2.70; Si -3.47 -1.96 4.82; Si 3.47 -1.96 -4.82; Ni 0.00 6.45 0.00; Ni 2.52 -0.07 5.95; Ni -2.52 -0.07 -5.95; Ni -2.59 -0.07 5.94; Ni 2.59 -0.07 -5.94; Ni -2.51 2.60 5.61; Ni 2.52 2.60 -5.61; Ni 2.61 2.60 5.61; Ni -2.60 2.60 -5.61; Ni 0.05 3.18 5.96; Ni -0.05 3.18 -5.96; Ni 0.04 -3.32 5.96; Ni -0.04 -3.32 -5.96; Si -0.91 1.23 6.72; Si 0.92 1.23 -6.72; Si 0.90 -5.20 4.81; Si -0.90 -5.20 -4.82; Si -1.63 -2.01 6.72; Si 1.63 -2.01 -6.72; Si 0.92 -0.40 7.68; Si -0.92 -0.40 -7.69; Si 3.48 -2.02 6.72; Si -3.48 -2.02 -6.73; Ni -0.03 5.84 5.61; Ni 0.03 5.84 -5.61; Si 1.65 2.85 7.69; Si -1.65 2.85 -7.69; Si -0.91 -5.27 6.73; Si 0.91 -5.27 -6.73; Si 1.65 -3.65 7.69; Si -1.65 -3.65 -7.69; Si -4.19 -0.40 7.69; Si 4.19 -0.40 -7.69; Ni -0.03 -2.35 8.46; Ni 0.04 -2.35 -8.46; Ni -2.51 0.90 8.46; Ni 2.51 0.90 -8.46; Ni 2.60 0.90 8.46; Ni -2.60 0.90 -8.46; Ni 0.04 1.49 8.79; Ni -0.04 1.49 -8.80; Ni 2.52 -1.76 8.80; Ni -2.52 -1.76 -8.80; Ni -2.59 -1.76 8.80; Ni 2.59 -1.76 -8.80; Ni -0.03 4.15 8.47; Ni 0.03 4.14 -8.47; Si -0.90 -0.46 9.59; Si 0.91 -0.46 -9.59; Si -1.64 2.78 9.59; Si 1.65 2.78 -9.59; Ni 0.04 -5.01 8.80; Ni -0.04 -5.01 -8.80; Si -1.64 -3.71 9.59; Si 1.65 -3.71 -9.59; Si 4.21 -0.46 9.59; Si -4.20 -0.47 -9.59; Si 1.63 1.14 10.54; Si -1.62 1.14 -10.54; Si 0.93 -2.11 10.54; Si -0.93 -2.11 -10.54; Si -3.48 1.14 10.54; Si 3.49 1.14 -10.54; Si 0.94 4.39 10.54; Si -0.93 4.39 -10.54; Ni -0.04 2.46 11.31; Ni 0.04 2.46 -11.31; Ni -2.51 -0.79 11.31; Ni 2.52 -0.79 -11.31; Ni 2.60 -0.79 11.31; Ni -2.59 -0.79 -11.31; Ni 0.06 -0.24 11.69; Ni -0.06 -0.24 -11.69; Ni -0.04 -4.04 11.31; Ni 0.04 -4.04 -11.31; Ni 2.50 3.01 11.69; Ni -2.50 3.01 -11.69; Ni -2.61 3.01 11.69; Ni 2.62 3.01 -11.69; Si -1.57 1.09 12.41; Si 1.57 1.09 -12.41; Si -0.99 -2.16 12.41; Si 0.99 -2.16 -12.41; Si 3.54 1.09 12.41; Si -3.54 1.09 -12.41; Si -0.99 4.34 12.41; Si 0.99 4.34 -12.41; Ni 0.06 6.26 11.69; Ni -0.06 6.26 -11.69; Si 1.68 -0.44 13.42; Si -1.68 -0.44 -13.42; Si 0.88 2.81 13.42; Si -0.88 2.81 -13.42; Si -3.43 -0.44 13.42; Si 3.43 -0.44 -13.42; Si 0.88 -3.69 13.42; Si -0.88 -3.69 -13.42; Ni 0.00 0.88 14.37; Ni 0.00 -1.72 14.37; Ni -2.55 1.53 14.37; Ni 2.56 1.53 14.37; Ni -2.55 -2.37 14.37; Ni 2.56 -2.37 14.37; Ni 0.00 4.78 14.37; Ni 0.00 -5.61 14.37"}, "run_times": ["relaxations with the learned potential PET-MAD, which propose the guest's sites, 3 runs (96 to 160 atoms): 110 to 263 s each on 16 vCPUs (AMD EPYC, Intel Xeon).", "r²SCAN relaxation, 8 runs (96 to 160 atoms): 98 to 333 s each on 8 vCPUs (AMD EPYC, AMD EPYC 9755, Intel Xeon).", "r²SCAN single point, with a search for lower electronic states, in the DFT code, 2 runs (96 atoms): 336 to 356 s each on 8 vCPUs (AMD EPYC).", "PBEsol stresses of the perfect crystal, for its lattice, in the DFT code (8 atoms): 54 s on 16 vCPUs (AMD EPYC).", "PBEsol single point, with a search for lower electronic states, in the DFT code, 2 runs (96 atoms): 165 to 268 s each on 8 vCPUs (AMD EPYC, AMD EPYC 9755).", "RPBE stresses of the perfect crystal, for its lattice, in the DFT code (8 atoms): 49 s on 16 vCPUs (AMD EPYC).", "RPBE single point, with a search for lower electronic states, in the DFT code, 2 runs (96 atoms): 156 to 210 s each on 8 vCPUs (AMD EPYC, AMD EPYC 9755).", "r²SCAN single point, with a search for lower electronic states, in the DFT code, 2 runs (160 atoms): 39 to 70 s each on one H200.", "r²SCAN single point, with a search for lower electronic states, in the DFT code, 6 runs (160 atoms): 559 to 1,651 s each on 16 vCPUs (AMD EPYC, Intel Xeon, Intel Xeon 6975P-C).", "PBEsol single point, with a search for lower electronic states, in the DFT code (160 atoms): 439 s on 16 vCPUs (AMD EPYC 9755).", "PBEsol single point, with a search for lower electronic states, in the DFT code, 2 runs (160 atoms): 21 to 27 s each on one H200.", "RPBE single point, with a search for lower electronic states, in the DFT code (160 atoms): 1,096 s on 16 vCPUs (Intel Xeon Platinum 8259CL).", "RPBE single point, with a search for lower electronic states, in the DFT code, 2 runs (160 atoms): 23 to 34 s each on one H200.", "r²SCAN relaxation (160 atoms): 13 s on one H200.", "r²SCAN relaxation, 5 runs (160 atoms): 189 to 333 s each on 16 vCPUs (AMD EPYC).", "PBEsol single point, with a search for lower electronic states, in the DFT code, 2 runs (160 atoms): 29 to 30 s each on one H100.", "RPBE single point, with a search for lower electronic states, in the DFT code, 2 runs (160 atoms): 31 to 33 s each on one H100."]}